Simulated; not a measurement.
{"material": "amorphous Si₅₅B₄₀Al₅ oxide", "family": "silicate glasses and oxynitrides", "design": {"base": "Si", "second": "Al", "second_percent": 5, "third": "B", "third_percent": 40, "fourth": null, "fourth_percent": 0, "nitrogen": 0}, "nominal_atomic_percent": {"Al": 1.8, "B": 14.41, "O": 63.96, "Si": 19.82}, "method": "One cell of this glass, which learned potentials quenched from the melt and DFT then relaxed. One cell's values scatter about the glass's. Springs kept the hot anions from pairing. So fast a quench leaves more disorder than a real glass has, and the composition may really crystallise or unmix. VASP then calculated the cells in r²SCAN+rVV10 at one k-point, without spin. A cell counts as relaxed if no force is over 0.15 eV/Å. A learned potential proposes how the ions follow a strain or a field, and directions in which it slides are pinned. That can leave one cell's modulus a fifth too high. The moduli are Voigt's averages, an upper bound. Neighbours are counted within 1.32 times the cation's usual distance to its three nearest anions, and their means are over the cations. The mean bond length averages each kind of bond's median. The formation energy is from the elements' crystals and molecules, whose runs had their own cutoff and k-meshes, with no correction. The electrons' responses are plain r²SCAN's. The spectrum is of independent electrons on a finer mesh, with the empty bands raised by HSE06's shift. Tauc's line is fitted where α is 30,000 to 200,000 per cm, and no gap is given where it ends well below the cells' lowest transitions. The index is at 633 nm, from ε∞ in a finite field, with that spectrum's dispersion.", "check_against_measurements": {"summary": "Against measurements on dense films and bulk glasses of oxides and oxynitrides, this method's mean error, and its root-mean-square error in a change, were: density 1% low and 5% (45 cases); Young's modulus 18% low and 21% (29 cases); index 1% high and 3% (34 cases); dielectric constant κ 3% low and 37% (76 cases); Tauc gap 13% low and 23% (31 cases, and 1 with no value). Over amorphous materials of all sorts, they were 1% high and 2% for 50 bond lengths, and 1% high and 13% for 53 coordination numbers. No formation energy or thermal conductivity was compared.", "properties": {"density": {"bar": "met", "least_change_taken_as_resolved": "12%"}, "Young's modulus": {"bar": "missed, with an error in a change of 21% (23% among films), against a bar of 11% and 64% for predicting no change", "least_change_taken_as_resolved": "26%"}, "refractive index": {"bar": "missed, with an error in a change of 4.1% among films, against a bar of 3.5% and 19% for predicting no change", "least_change_taken_as_resolved": "7%"}, "dielectric constant κ": {"bar": "missed, with an error in a change of 37% (45% among films), against a bar of 15% and 90% for predicting no change", "least_change_taken_as_resolved": "57%"}, "Tauc gap": {"bar": "missed, with an error in a change of 23%, against a bar of 9% and 39% for predicting no change", "least_change_taken_as_resolved": "26%"}, "mean bond length": {"bar": "missed, with an error in a change of 2.7% among films, against a bar of 2% and 22% for predicting no change", "least_change_taken_as_resolved": "4%"}, "mean coordination number": {"bar": "missed, with an error in a change of 13% (15% among films), against a bar of 10% and 69% for predicting no change", "least_change_taken_as_resolved": "17%"}}}, "atoms_in_the_cell": {"Al": 2, "B": 14, "O": 64, "Si": 20}, "density_g_per_cm3": 2.246, "youngs_modulus_gpa": 51.659, "mean_coordination": 3.611, "mean_bond_length_angstrom": 1.544, "formation_energy_ev_per_atom": -2.804, "static_dielectric_constant": 4.009, "refractive_index": 1.497, "tauc_gap_ev": 7.906, "bulk_modulus_gpa": 26.057, "shear_modulus_gpa": 22.085, "electronic_dielectric_constant": 2.216, "hse06_gap_between_levels_at_gamma_ev": 7.113, "failures": [], "structure_from_the_learned_potential": {"cubic_cell_side_angstrom": 11.03, "positions_angstrom": {"Al": [[0.357, 2.088, 11.025], [4.67, 0.707, 6.948]], "B": [[6.136, 6.424, 3.621], [2.99, 3.067, 10.004], [9.337, 7.788, 10.715], [6.967, 4.155, 3.276], [8.81, 8.17, 3.907], [5.622, 10.88, 9.389], [6.941, 10.008, 3.509], [7.126, 2.625, 1.344], [9.053, 5.38, 10.278], [9.821, 3.993, 1.137], [1.048, 8.956, 7.824], [10.646, 1.816, 8.406], [8.162, 0.479, 1.862], [9.214, 3.437, 6.489]], "O": [[2.69, 6.047, 3.911], [6.175, 3.625, 4.239], [0.574, 0.499, 5.534], [9.304, 10.568, 5.65], [8.458, 5.448, 9.056], [10.173, 8.719, 0.27], [2.405, 8.764, 7.786], [8.181, 8.164, 10.072], [10.628, 5.811, 4.377], [5.992, 6.785, 4.924], [7.723, 1.444, 1.012], [4.823, 1.396, 3.305], [9.263, 8.065, 5.201], [10.009, 0.831, 7.71], [2.68, 9.768, 10.754], [3.109, 2.845, 8.629], [8.103, 3.474, 7.287], [3.662, 3.395, 4.472], [7.702, 8.899, 3.615], [4.69, 8.219, 0.464], [10.573, 2.883, 1.276], [0.379, 0.083, 10.987], [2.81, 1.303, 6.485], [7.414, 0.141, 2.948], [1.392, 5.963, 6.256], [0.787, 6.516, 2.138], [5.057, 0.795, 8.621], [9.682, 6.485, 10.811], [9.115, 4.216, 10.978], [2.001, 4.12, 2.457], [3.91, 3.893, 10.561], [9.402, 7.489, 2.881], [0.577, 9.346, 9.072], [5.625, 9.957, 3.888], [3.247, 6.204, 1.312], [1.884, 1.737, 3.717], [5.39, 1.776, 5.844], [0.668, 2.438, 7.688], [4.955, 7.692, 7.288], [6.58, 5.603, 7.176], [9.741, 4.937, 2.111], [9.493, 2.321, 5.687], [4.029, 5.59, 6.166], [3.09, 10.705, 4.415], [4.387, 10.096, 6.623], [5.609, 5.715, 0.239], [0.165, 8.874, 6.78], [3.918, 10.327, 1.933], [6.255, 4.047, 9.228], [8.971, 10.601, 9.923], [1.102, 3.745, 4.983], [6.101, 3.109, 0.614], [6.627, 10.077, 8.89], [5.183, 10.665, 10.68], [10.371, 2.149, 9.642], [5.362, 6.981, 2.647], [7.09, 5.505, 3.203], [8.698, 9.021, 7.685], [9.324, 10.843, 1.559], [10.088, 4.496, 6.519], [3.083, 7.96, 5.507], [1.97, 0.469, 8.838], [1.991, 2.52, 10.727], [7.611, 3.302, 2.425]], "Si": [[1.496, 10.39, 9.905], [5.483, 4.207, 10.641], [9.614, 9.123, 6.368], [9.913, 10.312, 0.162], [7.358, 4.626, 8.196], [5.429, 6.402, 6.403], [0.272, 4.997, 5.567], [3.736, 8.681, 6.81], [10.103, 0.869, 6.084], [2.118, 1.803, 7.928], [2.18, 5.748, 2.411], [4.371, 10.863, 3.38], [4.142, 9.738, 0.447], [4.762, 6.762, 1.153], [5.034, 2.519, 4.482], [2.775, 6.373, 5.479], [8.092, 9.482, 9.112], [10.382, 6.195, 2.841], [2.057, 0.771, 5.002], [2.173, 3.319, 3.851]]}}, "structure_relaxed_by_dft": {"cubic_cell_side_angstrom": 10.981, "positions_angstrom": {"Al": [[0.351, 2.05, 0.024], [4.65, 0.738, 6.897]], "B": [[6.176, 6.427, 3.615], [2.966, 3.066, 9.969], [9.296, 7.73, 10.717], [6.964, 4.167, 3.242], [8.746, 8.125, 3.866], [5.609, 10.872, 9.341], [6.886, 9.963, 3.488], [7.113, 2.616, 1.345], [9.004, 5.317, 10.317], [9.777, 3.919, 1.224], [1.029, 8.907, 7.761], [10.563, 1.819, 8.378], [8.131, 0.474, 1.862], [9.157, 3.425, 6.44]], "O": [[2.684, 5.991, 3.884], [6.062, 3.67, 4.122], [0.543, 0.49, 5.52], [9.224, 10.503, 5.617], [8.443, 5.385, 9.078], [10.153, 8.663, 0.291], [2.388, 8.729, 7.73], [8.142, 8.109, 10.066], [10.657, 5.915, 4.383], [6.029, 6.798, 4.915], [7.703, 1.436, 1.002], [4.762, 1.393, 3.261], [9.155, 8.004, 5.174], [9.923, 0.835, 7.678], [2.685, 9.704, 10.662], [3.074, 2.86, 8.585], [8.07, 3.445, 7.271], [3.575, 3.363, 4.448], [7.641, 8.848, 3.555], [4.73, 8.209, 0.441], [10.509, 2.787, 1.332], [0.395, 0.072, 10.941], [2.78, 1.324, 6.432], [7.362, 0.152, 2.94], [1.451, 5.859, 6.258], [0.804, 6.512, 2.09], [5.079, 0.844, 8.557], [9.626, 6.425, 10.855], [9.04, 4.158, 0.05], [1.992, 4.102, 2.384], [3.888, 3.884, 10.533], [9.366, 7.471, 2.836], [0.556, 9.304, 9.009], [5.574, 9.914, 3.881], [3.274, 6.204, 1.302], [1.824, 1.697, 3.648], [5.366, 1.796, 5.781], [0.629, 2.445, 7.644], [4.947, 7.669, 7.268], [6.608, 5.612, 7.175], [9.767, 4.865, 2.202], [9.419, 2.31, 5.635], [4.082, 5.545, 6.122], [3.044, 10.644, 4.393], [4.357, 10.077, 6.596], [5.622, 5.701, 0.231], [0.15, 8.813, 6.715], [3.872, 10.268, 1.914], [6.224, 4.012, 9.196], [8.94, 10.538, 9.898], [1.014, 3.713, 4.881], [6.06, 3.103, 0.656], [6.596, 10.027, 8.87], [5.144, 10.681, 10.63], [10.316, 2.142, 9.625], [5.387, 6.957, 2.636], [7.152, 5.515, 3.213], [8.659, 8.946, 7.668], [9.296, 10.783, 1.578], [10.015, 4.498, 6.448], [3.097, 7.902, 5.469], [1.955, 0.47, 8.768], [1.974, 2.495, 10.686], [7.626, 3.291, 2.421]], "Si": [[1.491, 10.34, 9.834], [5.461, 4.186, 10.611], [9.544, 9.055, 6.329], [9.887, 10.252, 0.182], [7.343, 4.597, 8.187], [5.457, 6.391, 6.383], [0.276, 4.99, 5.531], [3.727, 8.65, 6.77], [10.017, 0.86, 6.049], [2.083, 1.82, 7.876], [2.189, 5.73, 2.374], [4.32, 10.81, 3.359], [4.133, 9.71, 0.427], [4.787, 6.756, 1.143], [4.972, 2.532, 4.424], [2.806, 6.308, 5.451], [8.055, 9.421, 9.09], [10.367, 6.196, 2.831], [2.014, 0.766, 4.966], [2.107, 3.283, 3.776]]}}, "run_times": ["melt and quench on the learned potential PET-MAD-S 1.6 (with VASP's single points, to correct its pressure), 6 runs (97 to 100 atoms): 3,500 to 5,204 s each on 4 vCPUs (AMD EPYC, Intel Xeon).", "r²SCAN+rVV10 relaxation in VASP, 6 runs (97 to 100 atoms): 251 to 906 s each on 16 vCPUs (AMD EPYC, Intel Xeon).", "r²SCAN response to a field in VASP, 4 runs (97 to 100 atoms): 924 to 1,768 s each on 16 vCPUs (AMD EPYC, Intel Xeon).", "r²SCAN+rVV10 force constants in VASP, 4 runs (97 to 100 atoms): 611 to 845 s each on 16 vCPUs (AMD EPYC).", "r²SCAN+rVV10 elastic constants in VASP, 5 runs (97 to 100 atoms): 792 to 1,253 s each on 16 vCPUs (AMD EPYC, Intel Xeon).", "HSE06 levels in VASP, 4 runs (97 to 100 atoms): 112 to 186 s each on 16 vCPUs (AMD EPYC, Intel Xeon).", "r²SCAN optical spectrum in VASP, 4 runs (97 to 100 atoms): 321 to 713 s each on 16 vCPUs (AMD EPYC, Intel Xeon).", "r²SCAN+rVV10 elastic constants in VASP, with no result: 872 s on 16 vCPUs (AMD EPYC).", "r²SCAN response to a field in VASP (again, by damped steps, as the Born charges had missed their sum rule) (100 atoms): 875 s on 16 vCPUs (Intel Xeon)."]}